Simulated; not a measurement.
{"formula": "ScB12", "space_group": "Fm-3m", "property": "dilute substitutional solute", "of": {"solute": "O", "on_the_site_of": "B"}, "method": {"name": "r²SCAN supercell, relaxed in a fixed cell and corrected for its strain", "program": "dft", "known_error": "In pure non-magnetic metals, plain r²SCAN missed 22 measured heats of solution by 0.13 eV on average and up to 0.5, 32 changes of volume by 0.6 Å³ and up to 3.8, with transition metals' the worst, and 18 bindings with a vacancy by 0.07 eV and up to 0.2, and all three heats at saturation were 0.3 to 0.7 eV too high; no compound was checked."}, "notes": ["One atom of O took the place of one of B in a supercell of 104 atoms that repeats every 10.5 Å, and the atoms were relaxed in the fixed cell.", "Only the kinds of vacancy beside the solute were calculated, and the host's commonest may be another."], "values": {"replaces": "B", "heat_of_solution_from_its_element_eV": -0.2, "chemical_potential_of_the_replaced_atom_for_that_heat_from_its_element_eV": -0.02, "heat_of_solution_at_saturation_eV": 4.93, "change_of_volume_Å3_per_solute_atom": -2.3, "strongest_binding_with_a_neighbouring_vacancy_eV": 1.52, "that_vacancy_is_of": "B"}, "structure": {"cell": {"a": 7.4}, "sites": [["Sc", "4a", 0, 0, 0], ["B", "48i", 0.5, 0.1693, 0.1693]], "relaxed_in": "r²SCAN", "starting_structure": "a measured one from the Crystallography Open Database"}, "ground_state": {"method": "r²SCAN", "program": "dft", "energy_above_hull_meV_per_atom": 0, "magnetic_order": "none"}, "notes_on_the_results": {"notes": ["Its heat of solution on B is −0.20 eV, counted from O₂ molecules, so dissolving it gives off heat. That is for the growth of the host that favours the solute most, with a chemical potential, counted from the element at 0 K, of −0.02 eV for B, in equilibrium with solid ScB₂ from the Materials Project. At saturation the heat on B is 4.93 eV, with chemical potentials, counted from the elements at 0 K, of −5.13 eV for O and −0.02 eV for B, in equilibrium with solid ScB₂ from the Materials Project and solid B₆O from the Materials Project. The higher the heat at saturation, the less dissolves there. The other elements' sites weren't calculated, and may be cheaper.", "Relaxing moves the nearest atoms: 5 B by between 0.08 Å inwards and 0.11 Å outwards. The O ends 0.76 Å off the site, and as nearest neighbours has 3 B at 1.50 Å. By the cell's stress and the host's bulk modulus, each atom of O would shrink the crystal by 2.3 Å³, or 29% of a mean atom's volume. This state has no moments, and no run started with one on the solute.", "Its binding energy with a vacancy of B at 1.77 Å is 1.52 eV, so they attract. There the O, which is on B, moves 0.24 Å away from the empty site. With other neighbours it is 1.20 eV for B at 1.69 Å. Each is counted from the solute and the vacancy in cells of their own, with every cell corrected for its strain. The binding of 1.52 eV is counted from cells with net moments of 0.0 μB for the pair, 0.4 for the lone vacancy and 0.0 for the lone O, which the real crystal may lack.", "No site between the atoms was calculated. Each cell was relaxed again after the O, or a lone vacancy's neighbour, had been pushed 0.3 Å off its place, so that no symmetry could hold it. That lowered the cell's energy by 1.05 eV for the lone O on B and 0.11 eV for the lone vacancy of B, and the results above are for those forms. A lower form may still have been missed. Zero-point motion and the entropy of vibrations are left out."]}, "run_times": {"this_property": ["Choice of a supercell: 2 s on 16 vCPUs (AMD EPYC).", "r²SCAN single point, 3 runs (13 atoms, 12×12×12 k-mesh): 8 to 10 s each on 4 vCPUs (AMD EPYC), summing to 27 s.", "r²SCAN single point, 17 runs: from 38 s (103 atoms, 3×3×3 k-mesh, spin-polarised) to 7.9 min (103 atoms, 6×6×6 k-mesh, spin-polarised) on 16 vCPUs (AMD EPYC), summing to 37 min.", "r²SCAN relaxation in a fixed cell, 15 runs (3×3×3 k-mesh): from 31 s (104 atoms, 5 steps) to 1.9 min (103 atoms, spin-polarised, 6 steps) on 16 vCPUs (AMD EPYC), summing to 15 min.", "Together these used 14 vCPU-hours.", "Its runs, timed or not, include those on the perfect crystal, but not any shared ones behind its elements' energies and its competing phases."]}}